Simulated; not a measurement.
{"formula": "Sr3AsN", "space_group": "C2/m", "property": "Bader charges", "method": {"name": "r²SCAN+rVV10, with Bader's analysis of the density", "program": "our DFT code", "known_error": "In our tests on over 100 crystals, our DFT code's and VASP's mean charges of an element differed by 0.01 e in the median, and by about 0.3 e at most, in perchlorates, where our DFT code's match a calculation with all the electrons."}, "notes": ["A Bader charge is not an oxidation state: in a salt it's usually smaller, and in an alloy it also counts how the atoms share the space.", "Our own script averages the atoms' charges, and gives any maximum of the density on a bond between two like atoms of a non-metal or metalloid to those atoms."], "caution": "The crystal's structure or ground state is in some doubt; see the notes after the results.", "values": {"mean_charges_e": {"Sr": 1.34, "As": -2.09, "N": -1.91}, "mean_basin_volumes_Å3": {"Sr": 20.8, "As": 50.5, "N": 17.9}}, "structure": {"cell": {"a": 12.061, "b": 6.931, "c": 6.308, "beta": 97.14}, "sites": [["Sr", "4i", 0.1613, 0, 0.307], ["Sr", "8j", 0.0802, 0.2403, 0.7799], ["As", "4i", 0.3341, 0, 0.7576], ["N", "2a", 0, 0, 0], ["N", "2c", 0, 0, 0.5]], "relaxed_in": "r²SCAN+rVV10", "starting_structure": "a calculated one from the Alexandria database"}, "ground_state": {"method": "r²SCAN+rVV10", "program": "our DFT code", "energy_above_hull_meV_per_atom": 55, "magnetic_order": "none"}, "notes_on_the_results": {"notes": ["The remaining notes are on the crystal's structure and ground state.", "The crystal's relaxation began in space group P-1 with 10 atoms in the primitive cell, and ended within 0.03 Å of the higher symmetry of space group C2/m.", "The crystal lies 55 meV per atom above another structure of this formula, one built by analogy with a form of Ca₃AsN, in space group Pnma.", "At its size, the gap in r²SCAN+rVV10 is typically 20 to 40% too narrow, by our tests, and can be under half the real one."]}, "run_times": {"this_property": ["Our DFT code, r²SCAN+rVV10 single point with Bader charges (10 atoms, 150 k-points): 10 s on 16 vCPUs (AMD EPYC)."]}}